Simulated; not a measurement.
{"formula": "CrFe4Rh5", "space_group": "P4/mmm", "property": "optical response and colour of a metal", "method": {"name": "r²SCAN", "program": "dft", "known_error": "In our tests on 21 metals, its reflectance near 633 nm missed the measured one by 4 percentage points in the median, but by 19 to 28 in copper, TiN and AuAl₂, and in an earlier test by 38 in VN."}, "notes": ["The spectrum is that of independent particles, without local fields or spin–orbit coupling. The free electrons' damping isn't calculated, but taken as 0.1 eV. The transitions between bands are smeared by 0.1 eV, and their lifetimes, which would smooth peaks and dips, are left out.", "A reflectance is a flat surface's at normal incidence, and the colour is that of its mirror reflection in daylight. They and ε are means over polarisations. The film is free-standing and has that mean ε, and the sunlight is AM1.5G. The sphere is far smaller than the wavelength, and a value for a range is a mean over photon energy.", "These are the figures of the magnetic order that is given, and can change much with that order. The plasma energy and colour can be far off if the moments are false.", "The lowest plasmon is taken as the first energy at which ε₁ rises through zero with an ε₂ under 2, or under 5 if that zero is sharp.", "The remaining notes are on the crystal's structure and ground state.", "r²SCAN puts the magnetic metals Cr, Fe and Co too low in energy beside many of their compounds, so one that has been made can seem unstable, most of all where that element is among its competing phases.", "r²SCAN can give a metal moments that are too large, or that the real one lacks, and can choose the wrong order."], "caution": "The crystal's structure or ground state is in some doubt; see the notes after the results.", "values": {"unscreened_plasma_energy_of_free_electrons_eV": 3.78, "least_unscreened_plasma_energy_over_polarisations_eV": 3.19, "polarisation_of_plasmon_and_onset": "across c", "lowest_plasmon_eV": null, "interband_onset_eV": null, "reflectance_percent": {"450 nm": 60, "550 nm": 60, "633 nm": 60, "650 nm": 60}, "permittivity_at_633_nm": {"ε1": 5.4, "ε2": 34}, "interband_ε2": {"0.5 eV": 47, "0.75 eV": 45, "1 eV": 39, "1.25 eV": 28, "1.5 eV": 30, "2 eV": 33, "3 eV": 23, "5 eV": 7.3}, "colour_CIELAB": {"L*": 82, "a*": -1, "b*": 0, "C*": 1}, "sunlight_absorbed_by_an_opaque_piece_percent": 40, "daylight_through_a_10_nm_film_percent": 13, "width_of_hyperbolic_range_eV": 0.0, "absorption_of_a_small_sphere_in_water_um2_per_um3": {"400 to 700 nm": 9.5, "700 to 1350 nm": 4.0}, "mean_interband_ε2_from_800_to_2500_nm": 37}, "structure": {"cell": {"a": 2.991, "c": 15.102}, "sites": [["Cr", "1a", 0, 0, 0], ["Fe", "2g", 0, 0, 0.2008], ["Fe", "2g", 0, 0, 0.4005], ["Rh", "1d", 0.5, 0.5, 0.5], ["Rh", "2h", 0.5, 0.5, 0.1037], ["Rh", "2h", 0.5, 0.5, 0.3016]], "relaxed_in": "r²SCAN", "starting_structure": "a calculated one from the Alexandria database"}, "ground_state": {"method": "r²SCAN", "program": "dft", "energy_above_hull_meV_per_atom": 28, "magnetic_order": "ferromagnetic"}, "notes_on_the_results": {"notes": ["The free electrons' plasma energy is 3.78 eV (4.0 across c and 3.2 along c). The plasmon is given for light polarised across c, where the crystal conducts best. That polarisation's ε₁ first rises through zero at 0.69 eV, but with an ε₂ of 49 that is too damped to count as a plasmon. That polarisation has no plasmon up to 24 eV.", "For light polarised across c, the ε₂ of the transitions between bands is already over 1 at 0.3 eV, the lowest energy that is looked at, so no onset is given.", "The absorption of a small sphere of it in water has no strong, clear peak between 0.5 and 5 eV, but rises to 65 μm² per μm³ by 5 eV. The sphere's plasmon needs ε₁ near −3.5 and a small ε₂.", "From 2.15 eV to 2.39 eV, ε₁ is negative for one polarisation and positive for another, and that is the widest of several such stretches. But to count as hyperbolic it has to be larger in size than ε₂ in both, and no such range is 0.05 eV wide. Within that stretch it comes nearest at 2.24 eV, where ε is 3.0 + 30i across c and −3.7 + 35i along c.", "The remaining notes are on the crystal's structure and ground state.", "The ground state leaves out spin–orbit coupling, which is strong on Rh, and can change or remove the moments, and with them the order and any gap."]}, "run_times": {"this_property": ["r²SCAN single point with independent-particle optics (10 atoms, 676 k-points, 338-point k-mesh for the optics, 186 bands, k·p interpolation between the k-points, spin-polarised): 96 s on 16 vCPUs (AMD EPYC)."]}}